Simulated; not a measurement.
{"formula": "C6H24Cl6N3Sb", "space_group": "P-1", "property": "band gap", "method": {"name": "HSE06, without phonons or spin–orbit coupling, but for the values that name the coupling", "program": "dft", "known_error": "In our tests on crystals of molecules or rare-gas atoms, HSE06's gap was 2 to 4.6 eV narrower than our G₀W₀'s and 3.8 narrower than one measured band gap, though 0.3 above one edge of absorption."}, "notes": ["The change that spin–orbit coupling makes to the gap is from HSE06 made self-consistent with it.", "Coordinates of k are in the reciprocal axes of the conventional cell."], "structure": {"cell": {"a": 9.456, "b": 9.834, "c": 10.833, "alpha": 66.04, "beta": 77.92, "gamma": 77.37}, "sites": [["N", "2i", 0.0494, 0.4227, 0.3526], ["N", "2i", 0.3184, 0.0375, 0.6982], ["N", "2i", 0.4469, 0.5807, 0.6485], ["H", "2i", -0.0034, 0.6618, 0.6502], ["H", "2i", 0.0435, 0.4798, 0.8954], ["H", "2i", 0.0376, 0.509, 0.6157], ["H", "2i", 0.0713, 0.6596, 0.0176], ["H", "2i", 0.0623, 0.3241, 0.847], ["H", "2i", 0.1197, 0.3768, 0.425], ["H", "2i", 0.1828, 0.5842, 0.232], ["H", "2i", 0.1718, 0.0414, 0.8702], ["H", "2i", 0.2046, 0.4269, 0.1841], ["H", "2i", 0.2549, 0.9774, 0.679], ["H", "2i", 0.3082, 0.7756, 0.9212], ["H", "2i", 0.276, 0.5453, 0.8929], ["H", "2i", 0.2945, 0.1495, 0.637], ["H", "2i", 0.326, 0.8501, 0.0405], ["H", "2i", 0.3136, 0.3711, 0.8721], ["H", "2i", 0.3395, 0.1035, 0.8528], ["H", "2i", 0.3713, 0.6755, 0.6419], ["H", "2i", 0.3957, 0.5135, 0.6239], ["H", "2i", 0.3948, 0.3928, 0.9937], ["H", "2i", 0.4256, 0.5928, 0.2159], ["H", "2i", 0.4262, 1.0007, 0.6699], ["H", "2i", 0.4721, 0.8434, 0.9093], ["H", "2i", 0.4598, 0.4183, 0.1946], ["H", "2i", 0.4632, 0.39, 0.4243], ["Sb", "2i", 0.1725, 0.9854, 0.3533], ["C", "2i", 0.0161, 0.5958, 0.1173], ["C", "2i", 0.1254, 0.509, 0.2162], ["C", "2i", 0.2899, 0.0179, 0.8447], ["C", "2i", 0.3533, 0.8617, 0.9341], ["C", "2i", 0.361, 0.4504, 0.8924], ["C", "2i", 0.491, 0.5021, 0.7875], ["Cl", "2i", 0.0289, 0.8102, 0.3318], ["Cl", "2i", 0.1431, 0.8029, 0.6681], ["Cl", "2i", 0.2007, 0.1277, 0.1107], ["Cl", "2i", 0.2612, 0.4036, 0.5648], ["Cl", "2i", 0.3613, 0.1535, 0.3692], ["Cl", "2i", 0.3913, 0.8066, 0.3364]], "relaxed_in": "r²SCAN+rVV10", "starting_structure": "a calculated one from the Materials Project"}, "values": {"band_gap_eV": 4.6, "gap_type": "direct", "valence_top_at": "zone-boundary point k = (0.5, 0, 0.5)", "conduction_bottom_at": "zone-boundary point k = (0.5, 0, 0.5)", "least_direct_gap_eV": 4.6, "band_gap_with_spin_orbit_eV": 4.5, "least_direct_gap_with_spin_orbit_eV": 4.5}, "ground_state": {"method": "r²SCAN+rVV10", "program": "dft", "energy_above_hull_meV_per_atom": 38, "band_gap_eV": 3.95, "band_gap_with_spin_orbit_eV": 3.86, "magnetic_order": "none"}, "notes_on_the_results": {"notes": ["The conduction bands are as low at the zone-boundary point k = (0.5, 0, 0), to within 0.01 eV."]}, "run_times": {"this_property": ["HSE06 single point with band energies, 2 runs (80 atoms, 8 k-points): 32 s (bands at 1 k-point) and 70 s (bands at 5 k-points) on 32 vCPUs (Intel Xeon).", "HSE06+SOC single point with band energies (80 atoms, 8 k-points, bands at 1 k-point): 4.5 min on 32 vCPUs (Intel Xeon).", "Together these used 3.3 vCPU-hours."]}}